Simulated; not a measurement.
{"formula": "Sr3Ga3SbSi2O14", "space_group": "P321", "property": "point defect", "of": {"defect": "Ge on Sb's site"}, "method": {"name": "HSE06 supercell at one k-point, with the atoms held where r²SCAN left them after a search in PBEsol, and corrected for its size", "program": "VASP 6.6.1, with our DFT code for the band gap and the permittivities, and pydefect 0.10.1 for the correction", "known_error": "Only two deep acceptors' levels were checked, which were 0.06 and 0.13 eV deeper than measured; it binds localised holes less deeply than our study in r²SCAN, by up to 2 eV in the widest gaps."}, "notes": ["Charges from +3 to −1 were calculated, in a supercell of 69 atoms whose images lie 9.7 Å apart. There, at one mean-value k-point, away from Γ, VASP relaxed 19 defect structures with PBEsol, and then, with r²SCAN, the best at each charge that the defect held. A relaxation stops, often at its first step in the second functional, once it is predicted to gain under 4 meV more in the first or 8 meV in the second, and that gain is counted. One that runs out of steps may have up to 50 meV left. The size correction (after Kumagai and Oba) uses a static permittivity of 10.7 to 16.2 by axis.", "VASP then ran HSE06 on three of the defect's structures and on the perfect cell, with the atoms held. Those are the states that were stable in r²SCAN or might become so, and the hybrid hasn't tested any other charge. The valence-band top is the perfect cell's highest level, moved by r²SCAN's step from its k-point to the true top, and the gap of 5.5 eV is HSE06's by our DFT code. These values leave out spin–orbit coupling, which hardly changes the ground state's gap.", "No charge more negative than −1 was calculated, so any level at which this Ge takes electrons into its own s shell is missing. Only the nearest neighbours are listed, so longer bonds may be left out.", "The remaining notes are on the crystal's structure and ground state.", "The gap in r²SCAN is typically 20 to 30% too narrow, by our tests."], "caution": "Some of these results are doubtful; see the notes after them.", "values": {"host_band_gap_eV": 5.51, "stable_charges": [0, -1], "further_charges_may_be_stable": true, "transition_levels": [{"charges": "0/-1", "above_valence_band_eV": 1.31, "below_conduction_band_eV": 4.2}]}, "structure": {"cell": {"a": 8.286, "c": 5.091}, "sites": [["Sr", "3e", 0.4324, 0, 0], ["Ga", "3f", 0.7493, 0, 0.5], ["Sb", "1a", 0, 0, 0], ["Si", "2d", "1/3", "2/3", 0.4674], ["O", "2d", "1/3", "2/3", 0.7812], ["O", "6g", 0.094, 0.2223, 0.7711], ["O", "6g", 0.1681, 0.6952, 0.3348]], "relaxed_in": "r²SCAN", "starting_structure": "a calculated one from the Materials Cloud three-dimensional crystals database, as copied in the data set Massive Atomic Diversity"}, "ground_state": {"method": "r²SCAN", "program": "our DFT code", "energy_above_hull_meV_per_atom": 0, "magnetic_order": "none"}, "notes_on_the_results": {"notes": ["As the Fermi level rises through the gap, the defect's charge goes from 0 to −1. (0/−1) lies 1.31 eV above the valence-band top and 4.20 eV below the conduction-band bottom. No positive state was found to be stable in the gap (but no starting structure put a second hole into the first one's distortion).", "Counting from the valence-band top, the study from r²SCAN's energies, in the same gap, has (0/−1) at 1.85 eV. That study's energy at a charge of 0 isn't plain r²SCAN's, whose self-interaction tends to spread a carrier. The trapped hole's energy is taken from its orbital, as calculated in the same structure without that carrier.", "At a charge of −1, it has 6 O at 1.91 Å, where Sb had 6 O at 1.98 Å. At a charge of 0, with one unpaired electron and 92% of the atoms' spin on two O, it has 6 O at 1.85 to 1.96 Å, where Sb had 6 O at 1.98 Å.", "With self-interaction taken out, the study in r²SCAN traps a hole 1.85 eV from the valence-band top, at a charge of 0. Methods can differ by half an eV or more on such a carrier, even on one structure.", "At a charge of +1, r²SCAN's own state would be stable. It is left out, since this method can't put a further hole's energy on the same footing as the trapped first one's, so the defect may well turn positive.", "HSE06 often makes so wide a gap too narrow, by a few tenths of an eV or, in the widest, by over 2 eV, so levels may lie further from one edge or both than is given, and one just inside the true gap may be missed."]}, "run_times": {"this_property": ["Our DFT code, r²SCAN single point (23 atoms, 36 k-points): 17 s on 4 vCPUs (AMD EPYC).", "Our DFT code, HSE06 single point with band energies (23 atoms, 36 k-points, bands at 2 k-points): 90 s on 16 vCPUs (AMD EPYC).", "Our DFT code, r²SCAN single point with band energies (23 atoms, 72 k-points, bands at 4 k-points): 17 s on 4 vCPUs (AMD EPYC).", "Our DFT code, r²SCAN DFPT Γ-point phonons, permittivity and Born charges with their ground state (23 atoms, 36 k-points, further k-points of its own for the field's response): 61 s on 16 vCPUs (AMD EPYC).", "pydefect, finite-size charge corrections, 27 runs: 2 to 3 s each on 4 vCPUs, summing to 55 s.", "Its runs, timed or not, include those on the perfect crystal, and the semilocal search for the defect's structures."]}}